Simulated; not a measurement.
{"formula": "RbTl2CdF5", "space_group": "Immm", "property": "refractive index and optical absorption", "method": {"name": "r²SCAN by independent particles, moved to HSE06's gap, without excitons, local fields, phonons or spin–orbit coupling", "program": "dft", "known_error": "In our tests on 54 crystals with direct gaps over 1.2 eV, it missed the refractive index measured below the gap by 3% on average, while Abbe numbers were about a quarter too high, and absorption near the edge was often only half the measured."}, "notes": ["If p, d or f levels of Tl form a band edge, spin–orbit coupling mixes them, which can brighten a weak or forbidden transition, though not one that parity forbids, and can shrink the spread between polarisations.", "The onsets rest on HSE06's gap, which is too narrow in such halides, and leave out excitons, which lower a real edge and so take back part of that error. In our tests on five, that gap lay from 1.5 eV under the measured edge of absorption to 0.3 above it.", "In our tests on five halides of Tl or Pb, HSE06's gap with the coupling was 0.4 to 1.0 eV narrower than the measured one.", "Coordinates of k are in the reciprocal axes of the conventional cell.", "The remaining notes are on the crystal's structure and ground state.", "Without spin–orbit coupling, the gap in r²SCAN of a halide of Tl or Pb is typically about 10% too narrow.", "With spin–orbit coupling a gap in r²SCAN is usually too narrow, so it needn't be nearer the real one than the gap without."], "caution": "Some of these results are doubtful; see the notes after them.", "structure": {"cell": {"a": 4.347, "b": 6.292, "c": 13.065}, "sites": [["Rb", "2a", 0, 0, 0], ["Tl", "4j", 0.5, 0, 0.2824], ["Cd", "2c", 0.5, 0.5, 0], ["F", "2d", 0.5, 0, 0.5], ["F", "8l", 0, 0.2476, 0.3775]], "relaxed_in": "r²SCAN", "starting_structure": "a calculated one from the Alexandria database"}, "values": {"refractive_index_at_long_wavelengths": 1.74, "electronic_permittivity": 3.04, "refractive_index_at_589_nm": 1.78, "birefringence_at_long_wavelengths": 0.002, "birefringence_at_589_nm": 0.006, "abbe_number": 26, "onset_of_direct_absorption_at_1_per_μm_eV": 4.7, "onset_above_band_gap_eV": 0.23, "onset_of_direct_absorption_at_10_per_μm_eV": 4.98, "direct_absorption_at_589_nm_per_μm": 0, "efficiency_of_an_ideal_solar_cell_0.5_μm_thick_by_direct_absorption_percent": 0.0}, "ground_state": {"method": "r²SCAN", "program": "dft", "energy_above_hull_meV_per_atom": 49, "magnetic_order": "none"}, "notes_on_the_results": {"notes": ["Every transition is moved up by 0.76 eV, which makes the least direct gap 4.48 eV, as in HSE06. That is also its band gap, to within 0.02 eV.", "The transition across r²SCAN's least direct gap, at the zone-boundary point k = (0.5, 0.5, 0), is forbidden or nearly so: its Kane energy 2|p|²/m is under 0.01 eV. The first transition at that point whose mean Kane energy is 1 eV or more lies 0.24 eV higher.", "Some polarisation reaches 1 per μm at 4.69 eV, and at 5.06 eV all of them do, a spread of 0.37 eV. By axis, it is first reached at 4.69 eV along a, 4.71 eV along b and 5.06 eV along c.", "Up to 11 eV, the mean ε₂, smoothed by 0.1 eV, has peaks of 3.3 at 5.7 eV, 3.0 at 7.3 eV and 2.7 at 8.6 eV.", "Spin–orbit coupling, which is left out, narrows the least direct gap by 0.14 eV, and may move the onsets by as much."]}, "run_times": {"this_property": ["HSE06 single point with band energies (9 atoms, 36 k-points, bands at 5 k-points): 6 s on 16 vCPUs (AMD EPYC).", "r²SCAN single point with independent-particle optics (9 atoms, 120 k-points, 60-point k-mesh for the optics, 80 bands, k·p interpolation between the k-points): 44 s on 4 vCPUs (Intel Xeon).", "r²SCAN single point with independent-particle optics (9 atoms, 120 k-points, 1 k-point for the optics, 19 empty bands): 12 s on 4 vCPUs (Intel Xeon).", "Together these used 5.3 vCPU-minutes."]}}